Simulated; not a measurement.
{"formula": "SrCuScSeS2", "space_group": "Cmcm", "property": "Bader charges", "method": {"name": "r²SCAN, with Bader's analysis of the density", "program": "our DFT code", "known_error": "In our tests on over 100 crystals, our DFT code's and VASP's mean charges of an element differed by 0.01 e in the median, and by about 0.3 e at most, in perchlorates, where our DFT code's match a calculation with all the electrons."}, "notes": ["A Bader charge is not an oxidation state: in a salt it's usually smaller, and in an alloy it also counts how the atoms share the space.", "Our own script averages the atoms' charges, and gives any maximum of the density on a bond between two like atoms of a non-metal or metalloid to those atoms.", "The remaining notes are on the crystal's structure and ground state.", "r²SCAN puts Cu's and Ag's filled d levels too high, so such a compound's gap is typically 0.6 to 1.1 eV too narrow, and can close."], "values": {"mean_charges_e": {"Sr": 1.54, "Cu": 0.36, "Sc": 1.84, "Se": -1.17, "S": -1.28}, "mean_basin_volumes_Å3": {"Sr": 18.7, "Cu": 12.9, "Sc": 10.4, "Se": 28.5, "S": 28.6}}, "structure": {"cell": {"a": 3.869, "b": 13.177, "c": 10.028}, "sites": [["Sr", "4c", 0, 0.2385, 0.25], ["Cu", "4c", 0, 0.5299, 0.25], ["Sc", "4a", 0, 0, 0], ["Se", "4c", 0, 0.9184, 0.25], ["S", "8f", 0, 0.3725, 0.562]], "relaxed_in": "r²SCAN", "starting_structure": "a calculated one from the Open Quantum Materials Database"}, "ground_state": {"method": "r²SCAN", "program": "our DFT code", "energy_above_hull_meV_per_atom": 24, "magnetic_order": "none"}, "run_times": {"this_property": ["Our DFT code, r²SCAN single point with Bader charges (12 atoms, 160 k-points): 25 s on 4 vCPUs (AMD EPYC)."]}}